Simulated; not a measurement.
{"material": "amorphous SiO₂/largely crystalline HfO₂ with an oxide layer of 75% Li and 25% Sr", "family": "dipole layers between amorphous silica and largely crystalline hafnia", "design": {"dopant": "Sr", "codopant": "Li", "share": 75}, "added_cations_1e14_per_cm2": {"Li": 5.44, "Sr": 1.81}, "method": "Learned potentials made this structure. NEP89 quenched the two films, and PET-MAD relaxed them, and then, with every mass set to 25 u, melted the middle of the stack at 5000 K, held it at 3200 K for 4.5 ps, cooled it to 1400 K in 9 ps and then to 100 K, and relaxed it. r²SCAN at 500 eV (PAW, Γ point, dipole correction) then relaxed it for up to 12 steps, towards 0.12 eV/Å. Atoms tagged 0 stayed where the potentials put them, and those tagged 2 moved as one body. The undoped stacks' and crystalline oxides' values were calculated beforehand in the DFT code, with the same PAW files. A threshold shift is the vacuum step of a blank, which is the same stack with a layer of HfO₂, less this stack's.", "check_against_measurements": "This method missed its check: for six elements, differences between mean shifts were 0.32 V off, where 0.25 was allowed and predicting no change gives 0.44. That supports a large change's direction, and not its size. The other quantities are unchecked. No measured shift was compared for Li. Measured with Sr alone, in other stacks: the most negative of five caps of unknown dose (Kirsch et al., Applied Physics Letters, 2008), whose shifts were 0.25 to 0.6 V in size (Sivasubramani et al., VLSI Symposium 2007).", "limits": "There is no silicon channel, gate metal or fixed charge, and the layer was put at the interface by hand. The potentials have no explicit long-range electrostatics. PET-MAD's energies favour large dipoles more than r²SCAN's do, so it probably exaggerates differences between layers. The slab's free faces can set its gap. The melt's height is fixed by an assumed volume for each oxide, which the added thickness mostly repeats.", "note": "This is one small glass. Its step scatters from glass to glass by 0.6 to 1.2 V, depending on the layer, so only the mean of many is a prediction. A state's shares are as the DFT code divides it among the atoms, and another division would give other shares.", "zero_of_the_shifts": "The blank only adds HfO₂ to HfO₂, which should shift nothing, yet its vacuum step lies 0.26 ± 0.05 V from that of the stack with no layer, for an unknown cause. So the zero of these shifts is unsure by about that much, and those from the blank were mostly more negative than the measured ones.", "threshold_shift_of_all_cells_V": {"mean": -1.035, "standard_error": 0.076, "cells": 128, "mean_from_the_stack_with_no_layer": -0.77}, "r2SCAN": {"vacuum_step_hafnia_less_silica_eV": -0.823, "slab_gap_eV": 4.061, "highest_filled_state_shares": {"Si": 0.05, "O": 0.92, "Hf": 0.0, "Li": 0.02, "Sr": 0.0}, "lowest_empty_state_shares": {"Si": 0.06, "O": 0.52, "Hf": 0.23, "Li": 0.16, "Sr": 0.04}, "threshold_shift_V": -0.96, "largest_force_left_eV_per_angstrom": 0.085, "dopants": {"Li": {"effective_coordination_number": 2.87, "oxygen_bond_angstrom": 1.939, "share_of_its_oxygens_on_Si": 0.53, "share_of_its_oxygens_on_Hf": 0.73}, "Sr": {"effective_coordination_number": 5.93, "oxygen_bond_angstrom": 2.623, "share_of_its_oxygens_on_Si": 1.0, "share_of_its_oxygens_on_Hf": 0.25}}, "Si_O_Si_bridges": 41, "oxygens_on_one_Si": 14, "O_O_bonds": 0}, "structure_from_the_learned_potentials": {"cell_angstrom": [10.5, 10.5, 28.0], "elements": "Si Si Si O O Si O Si O O O O O Si O Si O Si O O O Si O O Si O O O O O Si Si Si O Si Si O Si O O O O Si O Si O O O O O Si Si O O O Si Si O O O Si O O Si O O O O O O O O O O Hf O Hf Hf Hf O O Hf O O O O O O Hf Hf O Hf Hf O O Hf Hf O O Hf Hf Hf O O O Hf O Hf O Hf Hf O O O O O Hf O O Hf O O O O O O O O O O Hf O O O O O Hf O O Hf O O O Hf Li Li O Li O O Li Sr Li O O Li Sr", "tags": "0111111110000101010111011111001000110011111001111100000000010000100101112111222211211221122121221212212121112212111211221111212112112221212222211111111111111", "positions_angstrom": [[6.223, 4.49, 6.536], [5.899, 4.452, 9.57], [8.216, 2.591, 10.676], [5.841, 3.247, 16.751], [10.263, 6.236, 11.834], [1.095, 5.845, 10.946], [0.722, 5.016, 9.598], [9.272, 7.545, 11.702], [7.625, 2.149, 15.052], [4.187, 0.811, 5.886], [7.568, 8.087, 5.988], [6.368, 3.982, 8.064], [7.666, 4.291, 5.788], [1.653, 3.768, 15.03], [9.73, 7.758, 7.469], [3.592, 2.735, 10.46], [4.166, 2.169, 8.08], [6.11, 2.723, 15.245], [9.373, 4.705, 7.723], [8.625, 2.4, 12.189], [2.062, 2.481, 10.33], [9.48, 9.22, 14.328], [4.89, 8.663, 6.341], [9.827, 8.831, 17.343], [5.482, 5.554, 14.197], [6.051, 3.979, 14.181], [8.039, 7.082, 10.765], [6.882, 3.55, 10.541], [3.679, 10.112, 8.179], [10.27, 10.38, 7.196], [7.228, 10.239, 9.436], [9.988, 9.17, 8.21], [6.169, 7.696, 6.796], [6.127, 0.39, 8.361], [6.701, 7.49, 9.963], [3.384, 4.428, 12.672], [9.416, 6.224, 5.439], [9.2, 7.764, 5.934], [9.476, 3.053, 9.785], [2.078, 4.958, 11.876], [2.93, 3.786, 14.071], [10.101, 8.651, 10.874], [1.184, 8.76, 10.443], [8.571, 9.499, 8.887], [10.389, 3.931, 8.735], [6.507, 9.116, 10.458], [7.678, 1.054, 10.288], [4.354, 4.021, 9.775], [1.826, 7.25, 10.582], [4.42, 5.617, 15.455], [9.216, 4.729, 6.093], [3.746, 9.859, 6.559], [6.428, 7.874, 8.42], [5.076, 3.48, 5.931], [2.205, 9.547, 6.019], [0.645, 10.102, 5.863], [0.906, 2.618, 6.194], [0.977, 9.071, 8.83], [0.717, 1.18, 5.391], [5.932, 6.034, 9.988], [3.995, 2.358, 6.46], [5.842, 6.102, 6.498], [2.51, 2.918, 6.068], [4.596, 0.791, 8.842], [4.502, 1.286, 10.375], [0.59, 2.769, 7.814], [10.373, 3.712, 5.517], [1.78, 9.792, 11.501], [10.183, 8.895, 5.168], [6.559, 6.667, 14.136], [4.029, 3.075, 12.023], [4.448, 5.601, 12.876], [9.74, 4.592, 21.01], [9.902, 0.284, 13.98], [9.536, 1.906, 15.282], [2.828, 0.695, 17.106], [0.991, 0.457, 21.303], [6.24, 8.366, 22.4], [2.736, 3.119, 22.402], [6.24, 9.84, 21.011], [6.141, 8.651, 17.027], [9.625, 2.143, 18.621], [6.239, 1.867, 20.817], [1.097, 8.475, 19.022], [4.428, 0.711, 19.166], [4.488, 1.822, 22.775], [0.99, 1.828, 22.775], [2.268, 3.272, 16.49], [6.222, 2.126, 18.645], [9.739, 3.121, 22.402], [2.741, 9.842, 21.016], [9.696, 7.324, 18.75], [6.236, 3.118, 22.402], [0.936, 5.969, 19.192], [0.99, 7.076, 22.776], [9.743, 8.37, 22.404], [2.776, 7.309, 18.754], [2.74, 1.87, 20.817], [9.717, 0.774, 16.955], [4.489, 0.456, 21.302], [4.487, 5.704, 21.296], [7.938, 9.841, 17.375], [6.243, 7.116, 20.813], [4.331, 3.234, 18.663], [7.985, 1.823, 22.773], [1.068, 9.792, 17.545], [0.971, 3.225, 18.858], [4.525, 9.872, 17.601], [7.99, 7.073, 22.769], [0.989, 5.709, 21.299], [6.306, 7.26, 18.712], [0.986, 4.27, 22.829], [0.376, 8.487, 14.738], [0.983, 0.667, 19.058], [9.906, 3.295, 16.799], [4.488, 4.264, 22.823], [0.831, 4.777, 17.487], [2.688, 5.817, 17.375], [9.746, 1.872, 20.819], [2.74, 8.368, 22.402], [8.885, 8.288, 13.078], [8.216, 9.327, 15.354], [9.807, 6.066, 17.179], [8.084, 0.702, 19.085], [7.988, 4.265, 22.825], [7.926, 8.514, 18.871], [9.742, 9.842, 21.015], [8.046, 6.065, 19.248], [1.074, 5.24, 15.337], [6.239, 4.589, 21.01], [2.671, 2.064, 18.661], [2.788, 8.663, 17.091], [4.491, 7.071, 22.769], [2.738, 7.119, 20.815], [9.75, 7.122, 20.816], [4.508, 8.487, 19.012], [7.988, 5.704, 21.298], [7.914, 3.2, 18.644], [2.736, 4.592, 21.014], [7.989, 0.454, 21.302], [4.492, 9.512, 22.827], [7.988, 9.514, 22.828], [0.992, 9.518, 22.832], [4.612, 4.884, 17.356], [8.03, 4.915, 17.712], [3.443, 1.817, 15.607], [6.326, 5.837, 17.339], [6.817, 8.008, 15.242], [5.064, 1.618, 14.737], [6.224, 0.637, 17.297], [1.495, 9.039, 13.249], [6.091, 1.682, 12.523], [10.328, 6.727, 15.426], [4.503, 5.977, 19.154], [0.628, 2.725, 14.314], [2.727, 6.418, 15.581], [0.527, 1.539, 11.907]]}, "structure_after_r2SCAN": {"cell_angstrom": [10.5, 10.5, 28.0], "elements": "Si Si Si O O Si O Si O O O O O Si O Si O Si O O O Si O O Si O O O O O Si Si Si O Si Si O Si O O O O Si O Si O O O O O Si Si O O O Si Si O O O Si O O Si O O O O O O O O O O Hf O Hf Hf Hf O O Hf O O O O O O Hf Hf O Hf Hf O O Hf Hf O O Hf Hf Hf O O O Hf O Hf O Hf Hf O O O O O Hf O O Hf O O O O O O O O O O Hf O O O O O Hf O O Hf O O O Hf Li Li O Li O O Li Sr Li O O Li Sr", "tags": "0111111110000101010111011111001000110011111001111100000000010000100101112111222211211221122121221212212121112212111211221111212112112221212222211111111111111", "positions_angstrom": [[6.223, 4.49, 6.536], [5.881, 4.424, 9.58], [8.212, 2.574, 10.677], [5.781, 2.816, 16.938], [10.28, 6.149, 11.807], [1.139, 5.807, 10.94], [0.774, 4.976, 9.589], [9.258, 7.436, 11.693], [7.589, 1.8, 15.208], [4.187, 0.811, 5.886], [7.568, 8.087, 5.988], [6.368, 3.982, 8.064], [7.666, 4.291, 5.788], [1.61, 3.471, 15.142], [9.73, 7.758, 7.469], [3.594, 2.691, 10.532], [4.166, 2.169, 8.08], [6.064, 2.351, 15.414], [9.373, 4.705, 7.723], [8.621, 2.36, 12.19], [2.059, 2.435, 10.465], [9.425, 8.927, 14.447], [4.89, 8.663, 6.341], [9.823, 8.419, 17.548], [5.484, 5.222, 14.451], [6.016, 3.638, 14.374], [8.004, 7.0, 10.769], [6.879, 3.54, 10.547], [3.679, 10.112, 8.179], [10.27, 10.38, 7.196], [7.222, 10.225, 9.44], [9.988, 9.17, 8.21], [6.169, 7.696, 6.796], [6.127, 0.39, 8.361], [6.686, 7.461, 9.959], [3.366, 4.332, 12.754], [9.416, 6.224, 5.439], [9.2, 7.764, 5.934], [9.457, 3.069, 9.778], [2.165, 4.98, 11.878], [2.745, 3.586, 14.028], [10.058, 8.534, 10.828], [1.146, 8.718, 10.449], [8.571, 9.499, 8.887], [10.389, 3.931, 8.735], [6.516, 9.084, 10.458], [7.666, 1.04, 10.29], [4.345, 3.968, 9.807], [1.826, 7.225, 10.552], [4.389, 5.217, 15.679], [9.216, 4.729, 6.093], [3.746, 9.859, 6.559], [6.428, 7.874, 8.42], [5.076, 3.48, 5.931], [2.205, 9.547, 6.019], [0.645, 10.102, 5.863], [0.906, 2.618, 6.194], [0.977, 9.071, 8.83], [0.717, 1.18, 5.391], [5.884, 6.019, 9.966], [3.995, 2.358, 6.46], [5.842, 6.102, 6.498], [2.51, 2.918, 6.068], [4.596, 0.791, 8.842], [4.493, 1.249, 10.383], [0.59, 2.769, 7.814], [10.373, 3.712, 5.517], [1.68, 9.717, 11.572], [10.183, 8.895, 5.168], [6.611, 6.288, 14.455], [4.09, 3.034, 12.071], [4.473, 5.42, 13.128], [9.716, 4.168, 21.24], [9.842, 0.002, 14.16], [9.494, 1.568, 15.51], [2.815, 0.295, 17.352], [0.968, 0.032, 21.532], [6.216, 7.941, 22.629], [2.712, 2.694, 22.632], [6.216, 9.415, 21.24], [6.128, 8.231, 17.261], [9.601, 1.728, 18.846], [6.216, 1.442, 21.047], [1.078, 8.06, 19.257], [4.422, 0.275, 19.403], [4.464, 1.398, 23.005], [0.966, 1.403, 23.005], [2.282, 2.919, 16.542], [6.195, 1.698, 18.861], [9.716, 2.696, 22.632], [2.718, 9.418, 21.246], [9.673, 6.911, 18.973], [6.213, 2.693, 22.631], [0.914, 5.54, 19.41], [0.966, 6.651, 23.005], [9.719, 7.945, 22.634], [2.752, 6.88, 18.984], [2.716, 1.445, 21.046], [9.671, 0.391, 17.167], [4.466, 0.031, 21.531], [4.464, 5.279, 21.525], [7.929, 9.43, 17.582], [6.219, 6.691, 21.043], [4.299, 2.802, 18.88], [7.962, 1.398, 23.003], [1.051, 9.375, 17.795], [0.988, 2.801, 19.024], [4.504, 9.439, 17.84], [7.967, 6.648, 22.998], [0.965, 5.284, 21.529], [6.292, 6.828, 18.934], [0.962, 3.845, 23.058], [0.306, 8.162, 14.818], [0.95, 0.249, 19.301], [9.864, 2.916, 17.04], [4.465, 3.839, 23.053], [0.803, 4.381, 17.673], [2.664, 5.404, 17.596], [9.722, 1.447, 21.048], [2.717, 7.943, 22.632], [8.854, 8.144, 13.086], [8.202, 8.958, 15.53], [9.778, 5.672, 17.401], [8.067, 0.277, 19.302], [7.964, 3.84, 23.054], [7.913, 8.095, 19.071], [9.718, 9.417, 21.245], [8.024, 5.644, 19.472], [1.026, 4.923, 15.547], [6.215, 4.165, 21.24], [2.656, 1.628, 18.935], [2.762, 8.237, 17.318], [4.468, 6.646, 22.998], [2.715, 6.694, 21.045], [9.727, 6.697, 21.046], [4.485, 8.057, 19.24], [7.965, 5.28, 21.527], [7.879, 2.77, 18.859], [2.713, 4.167, 21.243], [7.966, 0.029, 21.532], [4.468, 9.088, 23.056], [7.965, 9.089, 23.057], [0.968, 9.093, 23.062], [4.573, 4.458, 17.572], [7.997, 4.506, 17.921], [3.446, 1.433, 15.885], [6.289, 5.397, 17.571], [6.778, 7.673, 15.495], [5.011, 1.291, 14.84], [6.198, 0.223, 17.504], [1.365, 8.881, 13.337], [6.125, 1.631, 12.604], [10.264, 6.4, 15.61], [4.471, 5.545, 19.381], [0.525, 2.44, 14.495], [2.708, 6.058, 15.824], [0.498, 1.465, 12.042]]}, "run_times": ["melt and quench of 2 cells with the learned potential PET-MAD, 64 runs (157 atoms): 3,216 to 5,076 s each on 4 vCPUs (AMD EPYC).", "r²SCAN relaxation, 128 runs (157 atoms): 80 to 782 s each on 16 vCPUs (AMD EPYC, Intel Xeon).", "HSE06 single point, 4 runs (157 atoms): 375 to 654 s each on 16 vCPUs (AMD EPYC)."]}